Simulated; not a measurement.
{"fragment": "I", "formula": "I", "covered_by": "iPr-amd*, 2 in the cell, or 1.3 a nm²", "abbreviations": {"iPr-amd": "N,N'-diisopropylacetamidinate, C8H17N2"}, "face": "NiSi(111)", "about": "Part of a network of reactions for the thermal atomic layer deposition of NiSi on itself. The slab was cut from the crystal at rev-vdW-DF2's lattice (a = 5.156, b = 3.364, c = 5.600 Å), and is 8.2 Å thick, with its lowest 57% of atoms held and Ni and Si outermost. In rev-vdW-DF2 it had the lowest surface energy, by only 1 to 3%, of 39 endings of 9 low-index faces that aren't polar, each in its smallest cell, at chemical potentials midway between those of the film's equilibria with its two neighbouring solids. In rev-vdW-DF2's tests of this slab with Cl, CO and an adatom, a finer k-mesh than the energies' moved an energy of adsorption by up to 0.01 eV (0.8%), a wider cell (where the site was the same) by 0.009 eV (0.7%), and more held layers by 0.03 eV (2.3%), where the percentages are of those energies' mean size.", "method": "Plane-wave PAW DFT in our DFT code. rev-vdW-DF2 made the structures and vibrations, from starts that learned potentials proposed, and r²SCAN+rVV10, optB88-vdW and RPBE are single points on those structures. optB88-vdW is close kin to rev-vdW-DF2, so their agreement shows little. RPBE has no dispersion, so it binds large fragments too weakly, to the slab and to each other. A star marks what is adsorbed. Energies are electronic, with no zero-point energy unless they say so. PET-MAD ran with D3 dispersion. The slab is Ni56Si64, with its lowest 68 atoms held, in a cell of 1.54 nm² by 27.5 Å, with a dipole correction. Its k-mesh is 2×2 shifted for structures and 3×3 shifted for energies, which are extrapolated from a Gaussian smearing of 0.2 eV. Each energy had a search for lower electronic states. rev-vdW-DF2's also tested for a magnet, and the other methods have spin only where it found one. In a bond or a structure the slab's atoms are marked (s) and the layer's (l), and z is from the slab's highest atom under the layer alone. Atoms count as bonded within 1.22 times the sum of their covalent radii plus 0.1 Å, and hollows of different stacking aren't told apart. Wavenumbers are with the slab held still, so by the reduced mass the stretch of a bond to one of its atoms is too low, by up to about half where that atom is much the lighter. The layer is held still too, so the stretch of a heavy atom's bond to one of its light atoms can be several times too low. The layer's copies are spectators, and whatever the equation names is added to them. Every structure has that same count, which stay whole on the slab but are arranged anew, and its energy is taken against the layer alone, as its own search arranged it, which needn't be the lowest way. What is added can squeeze the spectators into the rest of a small cell, which can cost more than on a wide face at this coverage. Only a metal atom that is added, bare or in a complex, may bond to spectators, and not if one of its ligands is their like. Any other bond to one counts as another species, and so as another step. Whether such a layer would form, or last at a process's temperature, isn't tested here.", "the_layer_alone_in_rev-vdW-DF2": {"copies_by_their_bonds": {"N to 1 Ni; N to 1 Si": 2}}, "known_errors": ["Against 9 binding energies of H, O and small molecules on Ru, Rh and Ir, derived from measurements, the mean absolute error was 0.33 eV (29% of the mean size) in rev-vdW-DF2, 0.49 (43%) in r²SCAN+rVV10, 0.33 (29%) in optB88-vdW and 0.29 (25%) in RPBE. In rev-vdW-DF2, all of them were too strong. RPBE's error is mostly that of NH₃ and two alkanes, which it binds too weakly or not at all. In rev-vdW-DF2, 7 differences between them of over 0.2 eV (0.61 on average) were 25% off, and 100% had the right sign. So rev-vdW-DF2 missed our pass mark (0.2 eV and 25%, with differences under 50% off and 85% right in sign). Trends between faces are barely tested. No measured case had a halogen, a precursor or a large ligand, or was on Mo or a compound.", "That check is of clean faces. Among spectators only two values were checked, water's binding among O on Ru and CO's barrier to burning among O on Rh (with 0.44 of a layer, against the measured 0.5), and the mean absolute error was 0.18 eV (20% of the mean size) in rev-vdW-DF2, 0.33 (37%) in r²SCAN+rVV10, 0.18 (21%) in optB88-vdW and 0.27 (30%) in RPBE. These are too few for a pass.", "A lower arrangement may exist. A fragment that is no step's reactant has seldom had such a start.", "Of 161 random states and tops on covered faces, a search twice as long from another seed found one lower by over 0.1 eV for 29 (18%), by 1.12 eV at most, and only a higher one for 25. It found one for 1 of the 2 that had none.", "In 14 random cases with no spin in the narrower cells, VASP's r²SCAN+rVV10 gave the saddles' heights over their two ends within 0.008 eV of this program's on average (1.0% of their mean size), and 0.04 eV at worst."], "search": "The learned potential PET-MAD relaxed 64 starts, and then 32 changes to the lowest. Another learned potential relaxed the lowest again. DFT relaxed 4 of the proposed structures.", "reaction": "I(g) → I*", "its_energy_eV": {"covered": {"rev-vdW-DF2": -2.59, "r²SCAN+rVV10": -2.74, "optB88-vdW": -2.63, "RPBE": -1.71, "range": "1.03 eV, 43% of their mean size (0.15 eV without RPBE)", "signs": "agree"}, "clean": {"rev-vdW-DF2": -2.8, "r²SCAN+rVV10": -2.91, "optB88-vdW": -2.8, "RPBE": -2.33}}, "rise_from_the_clean_face_eV": {"rev-vdW-DF2": 0.2, "r²SCAN+rVV10": 0.17, "optB88-vdW": 0.17, "RPBE": 0.62, "range": "0.45 eV, 155% of their mean size (0.03 eV without RPBE)", "signs": "agree"}, "in_rev-vdW-DF2": {"bonded": "I to 1 Si", "bonded_on_the_clean_face": "I to 1 Si", "bonds_to_the_slab_Å": {"I1–Si(s)": [2.58]}, "bader_charge_e": -0.49, "work_function_eV": {"the_layer_alone": 3.34, "with_it": 3.45}, "to_the_nearest_spectators_Å": ["I1–H(l) 3.18", "I1–H(l) 3.99"], "structure_Å": "I1 0.00 0.00 2.37; Si(s) 0.39 -0.70 -0.08; H(l) 1.36 -2.81 2.95; H(l) -3.27 -2.28 2.43"}, "notes": ["Some of the clean face's values are from a cell of another width."], "run_times": ["a search for a fragment's layers with the learned potential PET-MAD (228 atoms): 4,192 s on 16 vCPUs (AMD EPYC).", "anneals by molecular dynamics, and relaxations with a learned potential, and not DFT (174 atoms): 88 s on one shared H100.", "relaxations with a learned potential, and not DFT, 2 runs (174 to 175 atoms): 2 s each on one shared H100.", "rev-vdW-DF2 relaxation of a slab in our DFT code, 9 runs (174 to 175 atoms): 318 to 816 s each on 16 vCPUs (AMD EPYC, Intel Xeon).", "rev-vdW-DF2 single point on a slab in our DFT code, with a search for lower electronic states, 4 runs (174 to 175 atoms): 90 to 1,183 s each on 16 vCPUs (AMD EPYC, Intel Xeon).", "a search for a fragment's poses with the learned potential PET-MAD (121 atoms): 129 s on 16 vCPUs (Intel Xeon).", "a search for a fragment's poses among spectators with the learned potential PET-MAD (175 atoms): 671 s on 16 vCPUs (Intel Xeon).", "r²SCAN+rVV10 single point on a slab in our DFT code, with a search for lower electronic states, 2 runs (174 to 175 atoms): 408 to 541 s each on 16 vCPUs (AMD EPYC, Intel Xeon).", "optB88-vdW single point on a slab in our DFT code, with a search for lower electronic states, 2 runs (174 to 175 atoms): 154 to 159 s each on 16 vCPUs (AMD EPYC).", "RPBE single point on a slab in our DFT code, with a search for lower electronic states, 2 runs (174 to 175 atoms): 95 to 115 s each on 16 vCPUs (AMD EPYC).", "rev-vdW-DF2 force constants of an adsorbate by finite differences in our DFT code (175 atoms): 191 s on 16 vCPUs (AMD EPYC)."]}